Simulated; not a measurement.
{"formula": "V3Mo2Au", "space_group": "P4/mmm", "property": "magnetic moments under pressure", "method": {"name": "r²SCAN, from cells of slightly less and more volume with the shape and atoms relaxed, at 0 K", "program": "dft", "known_error": "In our tests of r²SCAN on three strongly magnetic metals, the net moment's fall with pressure was within 12% of the measured one in two of them, but three times too small in YFe₂, and in 29 crystals whose d ln m/d ln V was 1 or more, another meta-GGA found no magnetic order in half, and typically differed by a factor of two in the rest."}, "notes": ["r²SCAN can give V, Cr or Mn moments that are too large, or that the real metal lacks, and may then make it far too soft. In one test, on ten metals in which a third or more of the atoms were of those elements and had at least 1 μB, three bulk moduli were 24 to 43% below the measured ones, and the rest within 18%.", "The values leave out spin–orbit coupling.", "The remaining notes are on the crystal's structure and ground state.", "r²SCAN can give a metal moments that are too large, or that the real one lacks, and can choose the wrong order."], "structure": {"cell": {"a": 3.112, "c": 9.202}, "sites": [["V", "1a", 0, 0, 0], ["V", "2g", 0, 0, 0.3162], ["Mo", "2h", 0.5, 0.5, 0.1656], ["Au", "1d", 0.5, 0.5, 0.5]], "relaxed_in": "r²SCAN", "starting_structure": "a calculated one from the Alexandria database"}, "values": {"log_moment_slope_with_log_volume": 2.78, "hydrostatic_bulk_modulus_GPa": 196}, "ground_state": {"method": "r²SCAN", "program": "dft", "energy_above_hull_meV_per_atom": 47, "magnetic_order": "antiferromagnetic"}, "notes_on_the_results": {"notes": ["With 2% less and more volume (steps of 0.02 in ln V), and the shape and atoms relaxed, in the same magnetic order, the pressure changes by +4.12 and −3.73 GPa, which is a bulk modulus of 196 GPa. Each 1% of volume changes a by 0.30% and c by 0.40%.", "The integral of the spin density's size, which is 0.60 μB per atom, changes by −5.44% when squeezed and by +5.67% when stretched, so d ln m/d ln V is 2.78."]}, "run_times": {"this_property": ["r²SCAN relaxation in a fixed cell, 5 runs (12 atoms, 484 k-points, spin-polarised): from 18 s (2 steps) to 43 s (3 steps) on 16 vCPUs, summing to 2.5 min."]}}